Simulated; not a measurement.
{"series": "dissociative adsorption, as the crystal changes (reaction: Si₂H₆(g) → SiH₃* + SiH₃*; face: (001)-β2(2×4); cover of the other sites: none; at the two atoms of one dimer (bare As and bare As))", "what_changes": "the crystal", "about": "These values are gathered from the members' own records, and the series may have further members that aren't given here. A pair of members is compared in the methods that have both. The methods disagree on it if two put it in opposite orders, each by more than any stated margin, and it's otherwise too close to tell if one is within that margin. Signs are counted likewise. A percentage is null where the mean size is within the margin. Agreement between methods doesn't show that they're right.", "quantities": [{"quantity": "the barrier from the lowest earlier minimum on the surface to the saddle, in eV", "methods_and_checks": ["Plane-wave PAW DFT on slabs in the DFT code, with no zero-point terms. A learned potential proposed the structures, r²SCAN+rVV10 converged them, and any other method is a single point on those. This sort of step missed our check against measurements. Against 3 measured activation energies of hydrides' and HCl's sticking on Si(001) and Ge(001), with zero-point terms added and the lowest of our mechanisms for each, r²SCAN+rVV10 was off by 0.33 eV on average (98% of their mean size), and too low in each. On the same structures the error was 0.26 eV (77%) in HSE06-D3(BJ), 0.21 eV (62%) in rev-vdW-DF2, 0.19 eV (57%) in RPBE. An apparent activation energy of sticking is only a rough measure of the saddle's energy from the gas. RPBE has no dispersion term, so can put a state that dispersion binds, as it does a large adsorbed molecule, far too high. The methods' agreement is therefore also counted without it."], "members": [{"member": "GaAs", "note": "Its own record lists a doubt. ", "r²SCAN+rVV10": 2.1, "HSE06-D3(BJ)": 2.15, "rev-vdW-DF2": 1.91, "RPBE": 1.8}, {"member": "InAs", "note": "Its own record lists a doubt. ", "r²SCAN+rVV10": 1.89, "HSE06-D3(BJ)": 1.97, "rev-vdW-DF2": 1.67, "RPBE": 1.53}], "agreement": {"margin": 0.03, "all methods but RPBE": {"on_each_member's_sign": {"agree": 2, "disagree": 0}, "on_each_pair's_order": {"agree": 1, "disagree": 0}}, "all methods": {"on_each_member's_sign": {"agree": 2, "disagree": 0}, "on_each_pair's_order": {"agree": 1, "disagree": 0}}, "HSE06-D3(BJ) against r²SCAN+rVV10": {"on_each_member's_sign": {"agree": 2, "disagree": 0}, "on_each_pair's_order": {"agree": 1, "disagree": 0}, "mean_difference": 0.065, "mean_absolute_difference_as_percent_of_the_mean_size": 3.3, "mean_absolute_difference_in_changes_between_members_as_percent_of_their_mean_size": 14.3}, "rev-vdW-DF2 against r²SCAN+rVV10": {"on_each_member's_sign": {"agree": 2, "disagree": 0}, "on_each_pair's_order": {"agree": 1, "disagree": 0}, "mean_difference": -0.205, "mean_absolute_difference_as_percent_of_the_mean_size": 10.3, "mean_absolute_difference_in_changes_between_members_as_percent_of_their_mean_size": 14.3}, "RPBE against r²SCAN+rVV10": {"on_each_member's_sign": {"agree": 2, "disagree": 0}, "on_each_pair's_order": {"agree": 1, "disagree": 0}, "mean_difference": -0.33, "mean_absolute_difference_as_percent_of_the_mean_size": 16.5, "mean_absolute_difference_in_changes_between_members_as_percent_of_their_mean_size": 28.6}}}, {"quantity": "the largest rise on the whole way from the reactants to the products, any desorption included, in eV", "methods_and_checks": ["Plane-wave PAW DFT on slabs in the DFT code, with no zero-point terms. A learned potential proposed the structures, r²SCAN+rVV10 converged them, and any other method is a single point on those. This sort of step missed our check against measurements. Against 3 measured activation energies of hydrides' and HCl's sticking on Si(001) and Ge(001), with zero-point terms added and the lowest of our mechanisms for each, r²SCAN+rVV10 was off by 0.33 eV on average (98% of their mean size), and too low in each. On the same structures the error was 0.26 eV (77%) in HSE06-D3(BJ), 0.21 eV (62%) in rev-vdW-DF2, 0.19 eV (57%) in RPBE. An apparent activation energy of sticking is only a rough measure of the saddle's energy from the gas. RPBE has no dispersion term, so can put a state that dispersion binds, as it does a large adsorbed molecule, far too high. The methods' agreement is therefore also counted without it."], "members": [{"member": "GaAs", "note": "Its own record lists a doubt. ", "r²SCAN+rVV10": 2.1, "HSE06-D3(BJ)": 2.15, "rev-vdW-DF2": 1.91, "RPBE": 2.05}, {"member": "InAs", "note": "Its own record lists a doubt. ", "r²SCAN+rVV10": 1.89, "HSE06-D3(BJ)": 1.97, "rev-vdW-DF2": 1.67, "RPBE": 1.79}], "agreement": {"margin": 0.03, "all methods but RPBE": {"on_each_member's_sign": {"agree": 2, "disagree": 0}, "on_each_pair's_order": {"agree": 1, "disagree": 0}}, "all methods": {"on_each_member's_sign": {"agree": 2, "disagree": 0}, "on_each_pair's_order": {"agree": 1, "disagree": 0}}, "HSE06-D3(BJ) against r²SCAN+rVV10": {"on_each_member's_sign": {"agree": 2, "disagree": 0}, "on_each_pair's_order": {"agree": 1, "disagree": 0}, "mean_difference": 0.065, "mean_absolute_difference_as_percent_of_the_mean_size": 3.3, "mean_absolute_difference_in_changes_between_members_as_percent_of_their_mean_size": 14.3}, "rev-vdW-DF2 against r²SCAN+rVV10": {"on_each_member's_sign": {"agree": 2, "disagree": 0}, "on_each_pair's_order": {"agree": 1, "disagree": 0}, "mean_difference": -0.205, "mean_absolute_difference_as_percent_of_the_mean_size": 10.3, "mean_absolute_difference_in_changes_between_members_as_percent_of_their_mean_size": 14.3}, "RPBE against r²SCAN+rVV10": {"on_each_member's_sign": {"agree": 2, "disagree": 0}, "on_each_pair's_order": {"agree": 1, "disagree": 0}, "mean_difference": -0.075, "mean_absolute_difference_as_percent_of_the_mean_size": 3.8, "mean_absolute_difference_in_changes_between_members_as_percent_of_their_mean_size": 23.8}}}, {"quantity": "the saddle's energy from the gas, in eV", "methods_and_checks": ["Plane-wave PAW DFT on slabs in the DFT code, with no zero-point terms. A learned potential proposed the structures, r²SCAN+rVV10 converged them, and any other method is a single point on those. This sort of step missed our check against measurements. Against 3 measured activation energies of hydrides' and HCl's sticking on Si(001) and Ge(001), with zero-point terms added and the lowest of our mechanisms for each, r²SCAN+rVV10 was off by 0.33 eV on average (98% of their mean size), and too low in each. On the same structures the error was 0.26 eV (77%) in HSE06-D3(BJ), 0.21 eV (62%) in rev-vdW-DF2, 0.19 eV (57%) in RPBE. An apparent activation energy of sticking is only a rough measure of the saddle's energy from the gas. RPBE has no dispersion term, so can put a state that dispersion binds, as it does a large adsorbed molecule, far too high. The methods' agreement is therefore also counted without it."], "members": [{"member": "GaAs", "note": "Its own record lists a doubt. ", "r²SCAN+rVV10": 1.59, "HSE06-D3(BJ)": 1.42, "rev-vdW-DF2": 1.46, "RPBE": 2.05}, {"member": "InAs", "note": "Its own record lists a doubt. ", "r²SCAN+rVV10": 1.35, "HSE06-D3(BJ)": 1.2, "rev-vdW-DF2": 1.23, "RPBE": 1.79}], "agreement": {"margin": 0.03, "all methods but RPBE": {"on_each_member's_sign": {"agree": 2, "disagree": 0}, "on_each_pair's_order": {"agree": 1, "disagree": 0}}, "all methods": {"on_each_member's_sign": {"agree": 2, "disagree": 0}, "on_each_pair's_order": {"agree": 1, "disagree": 0}}, "HSE06-D3(BJ) against r²SCAN+rVV10": {"on_each_member's_sign": {"agree": 2, "disagree": 0}, "on_each_pair's_order": {"agree": 1, "disagree": 0}, "mean_difference": -0.16, "mean_absolute_difference_as_percent_of_the_mean_size": 10.9, "mean_absolute_difference_in_changes_between_members_as_percent_of_their_mean_size": 8.3}, "rev-vdW-DF2 against r²SCAN+rVV10": {"on_each_member's_sign": {"agree": 2, "disagree": 0}, "on_each_pair's_order": {"agree": 1, "disagree": 0}, "mean_difference": -0.125, "mean_absolute_difference_as_percent_of_the_mean_size": 8.5, "mean_absolute_difference_in_changes_between_members_as_percent_of_their_mean_size": 4.2}, "RPBE against r²SCAN+rVV10": {"on_each_member's_sign": {"agree": 2, "disagree": 0}, "on_each_pair's_order": {"agree": 1, "disagree": 0}, "mean_difference": 0.45, "mean_absolute_difference_as_percent_of_the_mean_size": 30.6, "mean_absolute_difference_in_changes_between_members_as_percent_of_their_mean_size": 8.3}}}, {"quantity": "the adsorption energy, in eV", "methods_and_checks": ["Plane-wave PAW DFT on slabs in the DFT code, with no zero-point terms. A learned potential proposed the structures, r²SCAN+rVV10 converged them, and any other method is a single point on those. This sort of step missed our check against measurements. Against 3 measured activation energies of hydrides' and HCl's sticking on Si(001) and Ge(001), with zero-point terms added and the lowest of our mechanisms for each, r²SCAN+rVV10 was off by 0.33 eV on average (98% of their mean size), and too low in each. On the same structures the error was 0.26 eV (77%) in HSE06-D3(BJ), 0.21 eV (62%) in rev-vdW-DF2, 0.19 eV (57%) in RPBE. An apparent activation energy of sticking is only a rough measure of the saddle's energy from the gas. RPBE has no dispersion term, so can put a state that dispersion binds, as it does a large adsorbed molecule, far too high. The methods' agreement is therefore also counted without it."], "members": [{"member": "GaAs", "note": "Its own record lists a doubt. ", "r²SCAN+rVV10": -0.51, "HSE06-D3(BJ)": -0.74, "rev-vdW-DF2": -0.45, "RPBE": 0.25}, {"member": "InAs", "note": "Its own record lists a doubt. ", "r²SCAN+rVV10": -0.55, "HSE06-D3(BJ)": -0.78, "rev-vdW-DF2": -0.44, "RPBE": 0.35}], "agreement": {"margin": 0.03, "all methods but RPBE": {"on_each_member's_sign": {"agree": 2, "disagree": 0}, "on_each_pair's_order": {"agree": 0, "disagree": 0, "too_close_to_tell": 1}}, "all methods": {"on_each_member's_sign": {"agree": 0, "disagree": 2}, "on_each_pair's_order": {"agree": 0, "disagree": 1}}, "HSE06-D3(BJ) against r²SCAN+rVV10": {"on_each_member's_sign": {"agree": 2, "disagree": 0}, "on_each_pair's_order": {"agree": 1, "disagree": 0}, "mean_difference": -0.23, "mean_absolute_difference_as_percent_of_the_mean_size": 43.4, "mean_absolute_difference_in_changes_between_members_as_percent_of_their_mean_size": 0.0}, "rev-vdW-DF2 against r²SCAN+rVV10": {"on_each_member's_sign": {"agree": 2, "disagree": 0}, "on_each_pair's_order": {"agree": 0, "disagree": 0, "too_close_to_tell": 1}, "mean_difference": 0.085, "mean_absolute_difference_as_percent_of_the_mean_size": 16.0, "mean_absolute_difference_in_changes_between_members_as_percent_of_their_mean_size": 125.0}, "RPBE against r²SCAN+rVV10": {"on_each_member's_sign": {"agree": 0, "disagree": 2}, "on_each_pair's_order": {"agree": 0, "disagree": 1}, "mean_difference": 0.83, "mean_absolute_difference_as_percent_of_the_mean_size": 156.6, "mean_absolute_difference_in_changes_between_members_as_percent_of_their_mean_size": 350.0}}}, {"quantity": "the reaction energy, in eV", "methods_and_checks": ["Plane-wave PAW DFT on slabs in the DFT code, with no zero-point terms. A learned potential proposed the structures, r²SCAN+rVV10 converged them, and any other method is a single point on those. This sort of step missed our check against measurements. Against 3 measured activation energies of hydrides' and HCl's sticking on Si(001) and Ge(001), with zero-point terms added and the lowest of our mechanisms for each, r²SCAN+rVV10 was off by 0.33 eV on average (98% of their mean size), and too low in each. On the same structures the error was 0.26 eV (77%) in HSE06-D3(BJ), 0.21 eV (62%) in rev-vdW-DF2, 0.19 eV (57%) in RPBE. An apparent activation energy of sticking is only a rough measure of the saddle's energy from the gas. RPBE has no dispersion term, so can put a state that dispersion binds, as it does a large adsorbed molecule, far too high. The methods' agreement is therefore also counted without it."], "members": [{"member": "GaAs", "note": "Its own record lists a doubt. ", "r²SCAN+rVV10": -0.46, "HSE06-D3(BJ)": -0.74, "rev-vdW-DF2": -0.26, "RPBE": 0.55}, {"member": "InAs", "note": "Its own record lists a doubt. ", "r²SCAN+rVV10": -0.99, "HSE06-D3(BJ)": -1.29, "rev-vdW-DF2": -0.72, "RPBE": 0.15}], "agreement": {"margin": 0.03, "all methods but RPBE": {"on_each_member's_sign": {"agree": 2, "disagree": 0}, "on_each_pair's_order": {"agree": 1, "disagree": 0}}, "all methods": {"on_each_member's_sign": {"agree": 0, "disagree": 2}, "on_each_pair's_order": {"agree": 1, "disagree": 0}}, "HSE06-D3(BJ) against r²SCAN+rVV10": {"on_each_member's_sign": {"agree": 2, "disagree": 0}, "on_each_pair's_order": {"agree": 1, "disagree": 0}, "mean_difference": -0.29, "mean_absolute_difference_as_percent_of_the_mean_size": 40.0, "mean_absolute_difference_in_changes_between_members_as_percent_of_their_mean_size": 3.8}, "rev-vdW-DF2 against r²SCAN+rVV10": {"on_each_member's_sign": {"agree": 2, "disagree": 0}, "on_each_pair's_order": {"agree": 1, "disagree": 0}, "mean_difference": 0.235, "mean_absolute_difference_as_percent_of_the_mean_size": 32.4, "mean_absolute_difference_in_changes_between_members_as_percent_of_their_mean_size": 13.2}, "RPBE against r²SCAN+rVV10": {"on_each_member's_sign": {"agree": 0, "disagree": 2}, "on_each_pair's_order": {"agree": 1, "disagree": 0}, "mean_difference": 1.07, "mean_absolute_difference_as_percent_of_the_mean_size": 148.3, "mean_absolute_difference_in_changes_between_members_as_percent_of_their_mean_size": 24.5}}}]}